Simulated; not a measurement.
{"formula": "Rb2Ti3O7", "space_group": "P2_1/m", "property": "electric field gradients and quadrupole couplings", "method": {"name": "r²SCAN", "program": "dft", "known_error": "In our tests on 74 crystals, 83 quadrupole couplings of various elements lay typically 10% from the measured ones, and within 25% four times in five, though small ones can be far off."}, "notes": ["The gradients are for atoms at rest. Vzz is the tensor's principal value of largest size. A coupling is the size of eQVzz/h, for the isotope's tabulated quadrupole moment Q (Stone, IAEA, INDC(NDS)-0833, 2021). A site's number counts its element's sites in the structure's order.", "The remaining notes are on the crystal's structure and ground state.", "In a wide-gap oxide of Ti, V, Nb, Ta, Mo or W, the gap in r²SCAN is typically 0 to 15% below the measured edge of absorption, by our tests."], "caution": "Some of these results are doubtful; see the notes after them.", "values": {"sites": {"Rb1": {"Vzz_1e21_V_per_m2": -2.44, "asymmetry": 0.13, "isotope": "87Rb", "quadrupole_coupling_size_MHz": 7.86, "highest_NQR_line_MHz": 3.94}, "Rb2": {"Vzz_1e21_V_per_m2": -7.12, "asymmetry": 0.27, "isotope": "87Rb", "quadrupole_coupling_size_MHz": 23.0, "highest_NQR_line_MHz": 11.6}, "Ti1": {"Vzz_1e21_V_per_m2": -3.08, "asymmetry": 0.79, "Vzz_axis": "towards a neighbouring O", "isotope": "49Ti", "quadrupole_coupling_size_MHz": 18.4, "highest_NQR_line_MHz": 3.68}, "Ti2": {"Vzz_1e21_V_per_m2": -4.89, "asymmetry": 0.05, "Vzz_axis": "at 26° to its shortest bond (to O)", "isotope": "49Ti", "quadrupole_coupling_size_MHz": 29.2, "highest_NQR_line_MHz": 6.26}, "Ti3": {"Vzz_1e21_V_per_m2": -2.35, "asymmetry": 0.06, "Vzz_axis": "towards a neighbouring O", "isotope": "49Ti", "quadrupole_coupling_size_MHz": 14.0, "highest_NQR_line_MHz": 3.0}, "O1": {"Vzz_1e21_V_per_m2": -1.6, "asymmetry": 0.61, "isotope": "17O", "quadrupole_coupling_size_MHz": 0.988, "highest_NQR_line_MHz": 0.279}, "O2": {"Vzz_1e21_V_per_m2": 2.06, "asymmetry": 0.37, "isotope": "17O", "quadrupole_coupling_size_MHz": 1.27, "highest_NQR_line_MHz": 0.372}, "O3": {"Vzz_1e21_V_per_m2": 1.61, "asymmetry": 0.88, "isotope": "17O", "quadrupole_coupling_size_MHz": 0.997, "highest_NQR_line_MHz": 0.269}, "O4": {"Vzz_1e21_V_per_m2": 2.74, "asymmetry": 0.18, "isotope": "17O", "quadrupole_coupling_size_MHz": 1.7, "highest_NQR_line_MHz": 0.505}, "O5": {"Vzz_1e21_V_per_m2": -1.31, "asymmetry": 0.91, "isotope": "17O", "quadrupole_coupling_size_MHz": 0.811, "highest_NQR_line_MHz": 0.218}, "O6": {"Vzz_1e21_V_per_m2": -2.92, "asymmetry": 0.75, "isotope": "17O", "quadrupole_coupling_size_MHz": 1.81, "highest_NQR_line_MHz": 0.499}, "O7": {"Vzz_1e21_V_per_m2": 1.44, "asymmetry": 0.54, "isotope": "17O", "quadrupole_coupling_size_MHz": 0.889, "highest_NQR_line_MHz": 0.254}}}, "structure": {"cell": {"a": 9.26, "b": 3.856, "c": 9.608, "beta": 100.75}, "sites": [["Rb", "2e", 0.0998, 0.25, 0.1769], ["Rb", "2e", 0.6568, 0.25, 0.0077], ["Ti", "2e", 0.1701, 0.25, 0.7152], ["Ti", "2e", 0.4816, 0.25, 0.6286], ["Ti", "2e", 0.7793, 0.25, 0.5254], ["O", "2e", 0.1385, 0.25, 0.8882], ["O", "2e", 0.2538, 0.25, 0.512], ["O", "2e", 0.3977, 0.25, 0.7838], ["O", "2e", 0.5445, 0.25, 0.4241], ["O", "2e", 0.6805, 0.25, 0.6929], ["O", "2e", 0.8203, 0.25, 0.3275], ["O", "2e", 0.9605, 0.25, 0.6241]], "relaxed_in": "r²SCAN", "starting_structure": "a guess, made by putting other elements into another crystal's structure, and relaxing or resizing it with learned potentials"}, "ground_state": {"method": "r²SCAN", "program": "dft", "energy_above_hull_meV_per_atom": 16, "magnetic_order": "none"}, "notes_on_the_results": {"notes": ["Where the asymmetry is near 1, Vzz's sign and axis say little."]}, "run_times": {"this_property": ["r²SCAN single point with electric field gradients (24 atoms, 108 k-points): 12 s on 16 vCPUs (Intel Xeon)."]}}